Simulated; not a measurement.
{"formula": "Ba3Pd2O7", "space_group": "I4/mmm", "property": "Bader charges", "method": {"name": "r²SCAN, with Bader's analysis of the density", "program": "our DFT code", "known_error": "In our tests on over 100 crystals, our DFT code's and VASP's mean charges of an element differed by 0.01 e in the median, and by about 0.3 e at most, in perchlorates, where our DFT code's match a calculation with all the electrons."}, "notes": ["Sites are numbered by element in the order of the structure's list, and are given only where an element's atoms differ by 0.05 e or more.", "A Bader charge is not an oxidation state: in a salt it's usually smaller, and in an alloy it also counts how the atoms share the space.", "Our own script averages the atoms' charges, and gives any maximum of the density on a bond between two like atoms of a non-metal or metalloid to those atoms.", "Electrons between the atoms, as in an electride, count as an atom's unless the density has a maximum there."], "structure": {"cell": {"a": 4.074, "c": 21.165}, "sites": [["Ba", "2a", 0, 0, 0], ["Ba", "4e", 0, 0, 0.1822], ["Pd", "4e", 0, 0, 0.4032], ["O", "2b", 0, 0, 0.5], ["O", "4e", 0, 0, 0.309], ["O", "8g", 0, 0.5, 0.0957]], "relaxed_in": "r²SCAN", "starting_structure": "a calculated one from the Alexandria database"}, "values": {"mean_charges_e": {"Ba": 1.57, "Pd": 1.44, "O": -1.08}, "charges_of_unlike_sites_e": {"O1": -1.06, "O2": -1.15, "O3": -1.06}, "mean_basin_volumes_Å3": {"Ba": 22.3, "Pd": 10.8, "O": 12.4}}, "ground_state": {"method": "r²SCAN", "program": "our DFT code", "energy_above_hull_meV_per_atom": 90, "magnetic_order": "none"}, "run_times": {"this_property": ["Our DFT code, r²SCAN single point with Bader charges (12 atoms, 576 k-points): 12 s on 4 vCPUs (AMD EPYC)."]}}